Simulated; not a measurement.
{"formula": "AlSiSe3", "space_group": "P-31m", "property": "point defect", "of": {"defect": "Br on Se's site"}, "method": {"name": "r²SCAN+rVV10 supercell at one k-point, searched from several starting structures in PBEsol, corrected for its size, and set against HSE06's band edges", "program": "VASP 6.6.1, with our DFT code for the band edges and the permittivity, and pydefect 0.10.1 for the correction"}, "notes": ["Charges from +1 to −3 were calculated, in a supercell of 60 atoms whose images lie 10.9 Å apart. There, at one mean-value k-point, away from Γ, VASP relaxed 19 defect structures with PBEsol, and then, with r²SCAN+rVV10, the best at each charge that the defect held. A relaxation stops, often at its first step in the second functional, once it is predicted to gain under 4 meV more in the first or 8 meV in the second, and that gain is counted. One that runs out of steps may have up to 50 meV left. The size correction (after Kumagai and Oba) uses a static permittivity of 5.2 to 13.8 by axis.", "Only the nearest neighbours are listed, so longer bonds may be left out.", "The remaining notes are on the crystal's structure and ground state.", "The gap in r²SCAN+rVV10 is typically 20 to 30% too narrow, by our tests."], "caution": "Some of these results are doubtful; see the notes after them.", "structure": {"cell": {"a": 6.278, "c": 6.681}, "sites": [["Al", "2c", "1/3", "2/3", 0], ["Si", "2e", 0, 0, 0.1672], ["Se", "6k", 0.3541, 0, 0.2447]], "relaxed_in": "r²SCAN+rVV10", "starting_structure": "a calculated one, made by putting other elements into a structure from the Materials Project or the Crystallography Open Database and relaxing it with the learned potential PET-OMat"}, "values": {"stable_charges": null, "transition_levels": null, "formation_energy_with_fermi_level_at_valence_band_top_eV": null, "formation_energy_with_fermi_level_in_mid_gap_eV": null}, "ground_state": {"method": "r²SCAN+rVV10", "program": "our DFT code", "energy_above_hull_meV_per_atom": 1, "magnetic_order": "none"}, "notes_on_the_results": {"notes": ["The band edges are HSE06's, by our DFT code, 2.5 eV apart. Aligned by the mean electrostatic potential, HSE06's valence-band top lies 0.29 eV below r²SCAN+rVV10's, and its conduction-band bottom 0.12 eV above r²SCAN+rVV10's, whose gap is 2.10 eV with the supercell's settings. Unless it is said below, a deep level stays put while those edges move, so its depth changes by that edge's shift.", "The defect's levels aren't settled, since at a charge of −3 the whole cell rearranged. Started from the same rearrangement, the perfect supercell gains nothing that matters in PBEsol, so the rearrangement is the defect's own, and reaches too far for this cell.", "The study goes on without counting those runs of the defect, so none of the numbers below is settled. That leaves no calculated state at a charge of −3, though one there may be stable. It may lie far lower, so any formation energy below may be far too high, and any charge beyond those that were calculated is a guess. As the Fermi level rises through the gap, the defect's charge goes from +1 to −1. (+1/−1) lies 1.81 eV above the valence-band top and 0.70 eV below the conduction-band bottom. It takes more than one electron at once (negative U), and there the charge 0 lies 0.22 eV higher. A missing state could only deepen the donor level.", "At a charge of +1, it has 1 Si at 2.28 Å, where Se had 1 Si at 2.28 Å and 2 Al at 2.61 Å (of which 2 Al are now 3.09 to 3.22 Å away), and lies 0.4 Å off the site. At a charge of −1, it has 2 Al at 2.68 to 2.71 Å, 2 Si at 2.68 to 3.20 Å and 1 Se at 3.26 Å, where Se had 1 Si at 2.28 Å and 2 Al at 2.61 Å, and lies 0.3 Å off the site, and 2 Si atoms have moved 0.9 to 1.0 Å off their sites.", "Formation energy, not settled: 0.93 eV with the Fermi level in mid-gap (−0.32 eV at the valence-band top and 0.79 eV at the conduction-band bottom), under the conditions of growth that favour the defect most, with chemical potentials, counted from the elements at 0 K, of −1.28 eV for Br and −0.76 eV for Se, in equilibrium with elemental Si, solid SiSe₂ (structure by analogy), solid Al₂Se₃ (structure by analogy) and solid AlSeBr from our own calculations. Where the energy is below zero, the defect would form until it had moved the Fermi level. These energies put the crystal 1 meV per atom above its competing phases of other formulas, which is within the functional's error, so it is taken as level with them, which narrows the chemical potentials' range or fixes them.", "At a charge of −1 the defect can capture a hole from the valence-band top, which frees 1.60 eV. Its luminescence isn't settled, since its levels aren't, so these numbers are only for information. The atoms then move, by 8.8 amu^½ Å in mass-weighted distance, and give 0.81 eV to phonons, so the emission peaks at 0.79 eV. Of that relaxation, 0.06 eV is the correction for the cell's size, mostly for the ions' polarisation beyond it. The motion and its forces are only those within the cell. By the forces that set off that motion, the phonons' mean energy is 15 meV, and so the Huang–Rhys factor is 54. That makes the band 0.26 eV wide at half its height in the cold, and 0.49 eV at 300 K. The two states' parabolas cross 0.20 eV up, which is the classical barrier to capture without light. Any error in HSE06's gap passes into these energies. This capture is at the level (0/−1), 1.60 eV above the valence-band top and 0.91 eV below the conduction-band bottom. That isn't among the levels above, since the state at a charge of 0 misses being stable by 0.22 eV where it comes nearest. In that state, with one unpaired electron and 56% of the atoms' spin on one Si and one Br, it has 1 Si at 2.52 Å and 2 Al at 2.73 to 2.77 Å, where Se had 1 Si at 2.28 Å and 2 Al at 2.61 Å.", "At a charge of −3 at least one starting structure didn't settle, or rearranged the whole cell, and is left out.", "These further numbers aren't settled. A state at a charge of −3 isn't counted, since the whole cell rearranged. If it is counted, then by r²SCAN+rVV10's own states, at +1, 0, −1, −2 and −3, (−1/−3) lies 0.31 eV below the conduction-band bottom."], "on_the_method": {"known_error": "Twenty donors' levels were 0.15 eV from measured ones on average, but the seven deeper than 0.1 eV were 0.4 off and the worst 1.4; formation energies were 0.5 eV off for Schottky and Frenkel pairs, nearly all in halides, and a like calculation of neutral oxygen vacancies was 0.8 eV off."}}, "run_times": {"this_property": ["Our DFT code, r²SCAN single point, 2 runs (10 atoms): 6 s (4×4×4 k-mesh) and 8 s (192 k-points) on 4 vCPUs.", "Our DFT code, r²SCAN single point with band energies, 3 runs (10 atoms, 4×4×4 k-mesh): from 7 s (bands at 36 k-points) to 23 s (bands at 54 k-points) on 4 vCPUs, summing to 46 s.", "Our DFT code, HSE06 single point with band energies (10 atoms, 4×4×4 k-mesh, bands at 3 k-points): 48 s on 16 vCPUs (AMD EPYC).", "Our DFT code, r²SCAN single point with band energies (10 atoms, 96 k-points, bands at 4 k-points): 12 s on 4 vCPUs (Intel Xeon).", "Our DFT code, r²SCAN DFPT Γ-point phonons, permittivity and Born charges with their ground state (10 atoms, 81 k-points, 375-point k-mesh for the density and further k-points of its own for the field's response): 44 s on 16 vCPUs (AMD EPYC).", "pydefect, finite-size charge corrections, 21 runs: 2 to 3 s each on 4 vCPUs, summing to 44 s.", "Its runs, timed or not, include those on the perfect crystal, and any on an element, but not those behind its hull of competing phases."]}}